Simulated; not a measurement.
{"series": "on hydroxylated α-Al₂O₃(0001), with 5.1 terminal OH and 5.1 bridging OH per nm²: a precursor of Si binds at O–H and loses Cl as HCl", "what_changes": "the rest of the precursor", "about": "These values are gathered from the members' own records, and the series may have further members that aren't given here. A pair of members is compared in the methods that have both. The methods disagree on it if two put it in opposite orders, each by more than any stated margin, and it's otherwise too close to tell if one is within that margin. Signs are counted likewise. A percentage is null where the mean size is within the margin. Agreement between methods doesn't show that they're right.", "quantities": [{"quantity": "the barrier from the lowest earlier minimum on the surface to the saddle, in eV", "methods_and_checks": ["Plane-wave PAW DFT on slabs in VASP 6.6.1, with no zero-point terms. A learned potential proposed the structures, r²SCAN+rVV10 converged them, and any other method is a single point on those. This sort of step missed our check against measurements. Against 4 measured apparent activation energies, of silanes with silica's OH and of water with Al–CH₃, with zero-point terms added, r²SCAN+rVV10 was off by 0.27 eV on average (31% of their mean size), and too low in 2. On the same structures the error was 0.26 eV (30%) in HSE06-D3(BJ), 0.28 eV (33%) in rev-vdW-DF2, 0.48 eV (56%) in RPBE. Of 5 differences over 0.3 eV between those cases, r²SCAN+rVV10 had the right sign in 3, and was off by 0.45 eV (55%) on average. One reference was measured in supercritical CO₂, and one is our slope through two measured rates. No barrier of a metal precursor, or on a nitride, was checked. As a rough test of energies, one molecule's ligand exchanges in r²SCAN+rVV10 released this share of a whole cycle's measured heat, which includes the film's condensation: 72% for Al₂O₃. These checks, and any counts of repeated searches, are from calculations in our DFT code, another code. On our DFT code's structures for 81 cases, VASP's barriers and energies differed from that code's by a mean 0.016 eV in r²SCAN+rVV10 (1.4% of their mean size), by 0.009 eV or less in HSE06-D3(BJ) and RPBE (under 1%), and by 0.031 eV in rev-vdW-DF2 (3%). In the 38 quickest of 64 cases that were repeated whole, r²SCAN+rVV10's values differed by a median 0.013 eV (1%). But three of those searches ended with another path or site, and had values up to fourfold, or 1.5 eV, apart. RPBE has no dispersion term, so can put a state that dispersion binds, as it does a large adsorbed molecule, far too high. The methods' agreement is therefore also counted without it."], "members": [{"member": "SiCl₄", "note": "Its own record lists a doubt.", "r²SCAN+rVV10": 0.23, "HSE06-D3(BJ)": 0.24, "rev-vdW-DF2": 0.28, "RPBE": 0.43}, {"member": "SiH₂Cl₂", "note": "Only a part of the step has a saddle."}, {"member": "Si₂Cl₆", "note": "Its own record lists a doubt.", "r²SCAN+rVV10": 0.18, "HSE06-D3(BJ)": 0.16, "rev-vdW-DF2": 0.15, "RPBE": 0.28}], "agreement": {"margin": 0.03, "all methods but RPBE": {"on_each_member's_sign": {"agree": 2, "disagree": 0}, "on_each_pair's_order": {"agree": 1, "disagree": 0}}, "all methods": {"on_each_member's_sign": {"agree": 2, "disagree": 0}, "on_each_pair's_order": {"agree": 1, "disagree": 0}}, "HSE06-D3(BJ) against r²SCAN+rVV10": {"on_each_member's_sign": {"agree": 2, "disagree": 0}, "on_each_pair's_order": {"agree": 1, "disagree": 0}, "mean_difference": -0.005, "mean_absolute_difference_as_percent_of_the_mean_size": 7.3, "mean_absolute_difference_in_changes_between_members_as_percent_of_their_mean_size": 60.0}, "rev-vdW-DF2 against r²SCAN+rVV10": {"on_each_member's_sign": {"agree": 2, "disagree": 0}, "on_each_pair's_order": {"agree": 1, "disagree": 0}, "mean_difference": 0.01, "mean_absolute_difference_as_percent_of_the_mean_size": 19.5, "mean_absolute_difference_in_changes_between_members_as_percent_of_their_mean_size": 160.0}, "RPBE against r²SCAN+rVV10": {"on_each_member's_sign": {"agree": 2, "disagree": 0}, "on_each_pair's_order": {"agree": 1, "disagree": 0}, "mean_difference": 0.15, "mean_absolute_difference_as_percent_of_the_mean_size": 73.2, "mean_absolute_difference_in_changes_between_members_as_percent_of_their_mean_size": 200.0}}}, {"quantity": "the largest rise on the whole way from the reactants to the products, any desorption included, in eV", "methods_and_checks": ["Plane-wave PAW DFT on slabs in VASP 6.6.1, with no zero-point terms. A learned potential proposed the structures, r²SCAN+rVV10 converged them, and any other method is a single point on those. This sort of step missed our check against measurements. Against 4 measured apparent activation energies, of silanes with silica's OH and of water with Al–CH₃, with zero-point terms added, r²SCAN+rVV10 was off by 0.27 eV on average (31% of their mean size), and too low in 2. On the same structures the error was 0.26 eV (30%) in HSE06-D3(BJ), 0.28 eV (33%) in rev-vdW-DF2, 0.48 eV (56%) in RPBE. Of 5 differences over 0.3 eV between those cases, r²SCAN+rVV10 had the right sign in 3, and was off by 0.45 eV (55%) on average. One reference was measured in supercritical CO₂, and one is our slope through two measured rates. No barrier of a metal precursor, or on a nitride, was checked. As a rough test of energies, one molecule's ligand exchanges in r²SCAN+rVV10 released this share of a whole cycle's measured heat, which includes the film's condensation: 72% for Al₂O₃. These checks, and any counts of repeated searches, are from calculations in our DFT code, another code. On our DFT code's structures for 81 cases, VASP's barriers and energies differed from that code's by a mean 0.016 eV in r²SCAN+rVV10 (1.4% of their mean size), by 0.009 eV or less in HSE06-D3(BJ) and RPBE (under 1%), and by 0.031 eV in rev-vdW-DF2 (3%). In the 38 quickest of 64 cases that were repeated whole, r²SCAN+rVV10's values differed by a median 0.013 eV (1%). But three of those searches ended with another path or site, and had values up to fourfold, or 1.5 eV, apart. RPBE has no dispersion term, so can put a state that dispersion binds, as it does a large adsorbed molecule, far too high. The methods' agreement is therefore also counted without it."], "members": [{"member": "SiCl₄", "note": "Its own record lists a doubt.", "r²SCAN+rVV10": 0.23, "HSE06-D3(BJ)": 0.24, "rev-vdW-DF2": 0.28, "RPBE": 1.42}, {"member": "SiH₂Cl₂", "note": "Its own record lists a doubt. One of its bonds parts where no saddle was located, so its value may be too low.", "r²SCAN+rVV10": 0.22, "HSE06-D3(BJ)": 0.2, "rev-vdW-DF2": 0.21, "RPBE": 0.81}, {"member": "Si₂Cl₆", "note": "Its own record lists a doubt.", "r²SCAN+rVV10": 0.3, "HSE06-D3(BJ)": 0.26, "rev-vdW-DF2": 0.23, "RPBE": 1.1}], "agreement": {"margin": 0.03, "all methods but RPBE": {"on_each_member's_sign": {"agree": 3, "disagree": 0}, "on_each_pair's_order": {"agree": 0, "disagree": 1, "too_close_to_tell": 2}}, "all methods": {"on_each_member's_sign": {"agree": 3, "disagree": 0}, "on_each_pair's_order": {"agree": 0, "disagree": 1, "too_close_to_tell": 2}}, "HSE06-D3(BJ) against r²SCAN+rVV10": {"on_each_member's_sign": {"agree": 3, "disagree": 0}, "on_each_pair's_order": {"agree": 1, "disagree": 0, "too_close_to_tell": 2}, "mean_difference": -0.0167, "mean_absolute_difference_as_percent_of_the_mean_size": 9.3, "mean_absolute_difference_in_changes_between_members_as_percent_of_their_mean_size": 62.5}, "rev-vdW-DF2 against r²SCAN+rVV10": {"on_each_member's_sign": {"agree": 3, "disagree": 0}, "on_each_pair's_order": {"agree": 0, "disagree": 1, "too_close_to_tell": 2}, "mean_difference": -0.01, "mean_absolute_difference_as_percent_of_the_mean_size": 17.3, "mean_absolute_difference_in_changes_between_members_as_percent_of_their_mean_size": 150.0}, "RPBE against r²SCAN+rVV10": {"on_each_member's_sign": {"agree": 3, "disagree": 0}, "on_each_pair's_order": {"agree": 1, "disagree": 1, "too_close_to_tell": 1}, "mean_difference": 0.86, "mean_absolute_difference_as_percent_of_the_mean_size": 344.0, "mean_absolute_difference_in_changes_between_members_as_percent_of_their_mean_size": 750.0}}}, {"quantity": "the saddle's energy from the gas, in eV", "methods_and_checks": ["Plane-wave PAW DFT on slabs in VASP 6.6.1, with no zero-point terms. A learned potential proposed the structures, r²SCAN+rVV10 converged them, and any other method is a single point on those. This sort of step missed our check against measurements. Against 4 measured apparent activation energies, of silanes with silica's OH and of water with Al–CH₃, with zero-point terms added, r²SCAN+rVV10 was off by 0.27 eV on average (31% of their mean size), and too low in 2. On the same structures the error was 0.26 eV (30%) in HSE06-D3(BJ), 0.28 eV (33%) in rev-vdW-DF2, 0.48 eV (56%) in RPBE. Of 5 differences over 0.3 eV between those cases, r²SCAN+rVV10 had the right sign in 3, and was off by 0.45 eV (55%) on average. One reference was measured in supercritical CO₂, and one is our slope through two measured rates. No barrier of a metal precursor, or on a nitride, was checked. As a rough test of energies, one molecule's ligand exchanges in r²SCAN+rVV10 released this share of a whole cycle's measured heat, which includes the film's condensation: 72% for Al₂O₃. These checks, and any counts of repeated searches, are from calculations in our DFT code, another code. On our DFT code's structures for 81 cases, VASP's barriers and energies differed from that code's by a mean 0.016 eV in r²SCAN+rVV10 (1.4% of their mean size), by 0.009 eV or less in HSE06-D3(BJ) and RPBE (under 1%), and by 0.031 eV in rev-vdW-DF2 (3%). In the 38 quickest of 64 cases that were repeated whole, r²SCAN+rVV10's values differed by a median 0.013 eV (1%). But three of those searches ended with another path or site, and had values up to fourfold, or 1.5 eV, apart. RPBE has no dispersion term, so can put a state that dispersion binds, as it does a large adsorbed molecule, far too high. The methods' agreement is therefore also counted without it."], "members": [{"member": "SiCl₄", "note": "Its own record lists a doubt.", "r²SCAN+rVV10": -0.18, "HSE06-D3(BJ)": -0.24, "rev-vdW-DF2": -0.03, "RPBE": 1.42}, {"member": "SiH₂Cl₂", "note": "Only a part of the step has a saddle."}, {"member": "Si₂Cl₆", "note": "Its own record lists a doubt.", "r²SCAN+rVV10": -0.41, "HSE06-D3(BJ)": -0.52, "rev-vdW-DF2": -0.31, "RPBE": 1.1}], "agreement": {"margin": 0.03, "all methods but RPBE": {"on_each_member's_sign": {"agree": 1, "disagree": 0, "too_close_to_tell": 1}, "on_each_pair's_order": {"agree": 1, "disagree": 0}}, "all methods": {"on_each_member's_sign": {"agree": 0, "disagree": 2}, "on_each_pair's_order": {"agree": 1, "disagree": 0}}, "HSE06-D3(BJ) against r²SCAN+rVV10": {"on_each_member's_sign": {"agree": 2, "disagree": 0}, "on_each_pair's_order": {"agree": 1, "disagree": 0}, "mean_difference": -0.085, "mean_absolute_difference_as_percent_of_the_mean_size": 28.8, "mean_absolute_difference_in_changes_between_members_as_percent_of_their_mean_size": 21.7}, "rev-vdW-DF2 against r²SCAN+rVV10": {"on_each_member's_sign": {"agree": 1, "disagree": 0, "too_close_to_tell": 1}, "on_each_pair's_order": {"agree": 1, "disagree": 0}, "mean_difference": 0.125, "mean_absolute_difference_as_percent_of_the_mean_size": 42.4, "mean_absolute_difference_in_changes_between_members_as_percent_of_their_mean_size": 21.7}, "RPBE against r²SCAN+rVV10": {"on_each_member's_sign": {"agree": 0, "disagree": 2}, "on_each_pair's_order": {"agree": 1, "disagree": 0}, "mean_difference": 1.55, "mean_absolute_difference_as_percent_of_the_mean_size": 527.1, "mean_absolute_difference_in_changes_between_members_as_percent_of_their_mean_size": 39.1}}}, {"quantity": "the adsorption energy, in eV", "methods_and_checks": ["Plane-wave PAW DFT on slabs in VASP 6.6.1, with no zero-point terms. A learned potential proposed the structures, r²SCAN+rVV10 converged them, and any other method is a single point on those. This sort of step missed our check against measurements. Against 4 measured apparent activation energies, of silanes with silica's OH and of water with Al–CH₃, with zero-point terms added, r²SCAN+rVV10 was off by 0.27 eV on average (31% of their mean size), and too low in 2. On the same structures the error was 0.26 eV (30%) in HSE06-D3(BJ), 0.28 eV (33%) in rev-vdW-DF2, 0.48 eV (56%) in RPBE. Of 5 differences over 0.3 eV between those cases, r²SCAN+rVV10 had the right sign in 3, and was off by 0.45 eV (55%) on average. One reference was measured in supercritical CO₂, and one is our slope through two measured rates. No barrier of a metal precursor, or on a nitride, was checked. As a rough test of energies, one molecule's ligand exchanges in r²SCAN+rVV10 released this share of a whole cycle's measured heat, which includes the film's condensation: 72% for Al₂O₃. These checks, and any counts of repeated searches, are from calculations in our DFT code, another code. On our DFT code's structures for 81 cases, VASP's barriers and energies differed from that code's by a mean 0.016 eV in r²SCAN+rVV10 (1.4% of their mean size), by 0.009 eV or less in HSE06-D3(BJ) and RPBE (under 1%), and by 0.031 eV in rev-vdW-DF2 (3%). In the 38 quickest of 64 cases that were repeated whole, r²SCAN+rVV10's values differed by a median 0.013 eV (1%). But three of those searches ended with another path or site, and had values up to fourfold, or 1.5 eV, apart. RPBE has no dispersion term, so can put a state that dispersion binds, as it does a large adsorbed molecule, far too high. The methods' agreement is therefore also counted without it."], "members": [{"member": "SiCl₄", "note": "Its own record lists a doubt.", "r²SCAN+rVV10": -0.4, "HSE06-D3(BJ)": -0.48, "rev-vdW-DF2": -0.31, "RPBE": 0.99}, {"member": "SiH₂Cl₂", "note": "Its own record lists a doubt.", "r²SCAN+rVV10": -0.57, "HSE06-D3(BJ)": -0.63, "rev-vdW-DF2": -0.47, "RPBE": 0.63}, {"member": "Si₂Cl₆", "note": "Its own record lists a doubt.", "r²SCAN+rVV10": -0.59, "HSE06-D3(BJ)": -0.68, "rev-vdW-DF2": -0.46, "RPBE": 0.82}], "agreement": {"margin": 0.03, "all methods but RPBE": {"on_each_member's_sign": {"agree": 3, "disagree": 0}, "on_each_pair's_order": {"agree": 2, "disagree": 0, "too_close_to_tell": 1}}, "all methods": {"on_each_member's_sign": {"agree": 0, "disagree": 3}, "on_each_pair's_order": {"agree": 2, "disagree": 1}}, "HSE06-D3(BJ) against r²SCAN+rVV10": {"on_each_member's_sign": {"agree": 3, "disagree": 0}, "on_each_pair's_order": {"agree": 2, "disagree": 0, "too_close_to_tell": 1}, "mean_difference": -0.0767, "mean_absolute_difference_as_percent_of_the_mean_size": 14.7, "mean_absolute_difference_in_changes_between_members_as_percent_of_their_mean_size": 15.8}, "rev-vdW-DF2 against r²SCAN+rVV10": {"on_each_member's_sign": {"agree": 3, "disagree": 0}, "on_each_pair's_order": {"agree": 2, "disagree": 0, "too_close_to_tell": 1}, "mean_difference": 0.107, "mean_absolute_difference_as_percent_of_the_mean_size": 20.5, "mean_absolute_difference_in_changes_between_members_as_percent_of_their_mean_size": 21.1}, "RPBE against r²SCAN+rVV10": {"on_each_member's_sign": {"agree": 0, "disagree": 3}, "on_each_pair's_order": {"agree": 2, "disagree": 0, "too_close_to_tell": 1}, "mean_difference": 1.33, "mean_absolute_difference_as_percent_of_the_mean_size": 256.4, "mean_absolute_difference_in_changes_between_members_as_percent_of_their_mean_size": 110.5}}}, {"quantity": "the reaction energy, in eV", "methods_and_checks": ["Plane-wave PAW DFT on slabs in VASP 6.6.1, with no zero-point terms. A learned potential proposed the structures, r²SCAN+rVV10 converged them, and any other method is a single point on those. This sort of step missed our check against measurements. Against 4 measured apparent activation energies, of silanes with silica's OH and of water with Al–CH₃, with zero-point terms added, r²SCAN+rVV10 was off by 0.27 eV on average (31% of their mean size), and too low in 2. On the same structures the error was 0.26 eV (30%) in HSE06-D3(BJ), 0.28 eV (33%) in rev-vdW-DF2, 0.48 eV (56%) in RPBE. Of 5 differences over 0.3 eV between those cases, r²SCAN+rVV10 had the right sign in 3, and was off by 0.45 eV (55%) on average. One reference was measured in supercritical CO₂, and one is our slope through two measured rates. No barrier of a metal precursor, or on a nitride, was checked. As a rough test of energies, one molecule's ligand exchanges in r²SCAN+rVV10 released this share of a whole cycle's measured heat, which includes the film's condensation: 72% for Al₂O₃. These checks, and any counts of repeated searches, are from calculations in our DFT code, another code. On our DFT code's structures for 81 cases, VASP's barriers and energies differed from that code's by a mean 0.016 eV in r²SCAN+rVV10 (1.4% of their mean size), by 0.009 eV or less in HSE06-D3(BJ) and RPBE (under 1%), and by 0.031 eV in rev-vdW-DF2 (3%). In the 38 quickest of 64 cases that were repeated whole, r²SCAN+rVV10's values differed by a median 0.013 eV (1%). But three of those searches ended with another path or site, and had values up to fourfold, or 1.5 eV, apart. RPBE has no dispersion term, so can put a state that dispersion binds, as it does a large adsorbed molecule, far too high. The methods' agreement is therefore also counted without it."], "members": [{"member": "SiCl₄", "note": "Its own record lists a doubt.", "r²SCAN+rVV10": -0.85, "HSE06-D3(BJ)": -0.94, "rev-vdW-DF2": -0.73, "RPBE": -0.12}, {"member": "SiH₂Cl₂", "note": "Its own record lists a doubt.", "r²SCAN+rVV10": -0.59, "HSE06-D3(BJ)": -0.65, "rev-vdW-DF2": -0.53, "RPBE": -0.07}, {"member": "Si₂Cl₆", "note": "Its own record lists a doubt. In RPBE another of its products lies lower.", "r²SCAN+rVV10": -0.9, "HSE06-D3(BJ)": -1.04, "rev-vdW-DF2": -0.78, "RPBE": -0.03}], "agreement": {"margin": 0.03, "all methods but RPBE": {"on_each_member's_sign": {"agree": 3, "disagree": 0}, "on_each_pair's_order": {"agree": 3, "disagree": 0}}, "all methods": {"on_each_member's_sign": {"agree": 2, "disagree": 0, "too_close_to_tell": 1}, "on_each_pair's_order": {"agree": 1, "disagree": 2}}, "HSE06-D3(BJ) against r²SCAN+rVV10": {"on_each_member's_sign": {"agree": 3, "disagree": 0}, "on_each_pair's_order": {"agree": 3, "disagree": 0}, "mean_difference": -0.0967, "mean_absolute_difference_as_percent_of_the_mean_size": 12.4, "mean_absolute_difference_in_changes_between_members_as_percent_of_their_mean_size": 25.8}, "rev-vdW-DF2 against r²SCAN+rVV10": {"on_each_member's_sign": {"agree": 3, "disagree": 0}, "on_each_pair's_order": {"agree": 3, "disagree": 0}, "mean_difference": 0.1, "mean_absolute_difference_as_percent_of_the_mean_size": 12.8, "mean_absolute_difference_in_changes_between_members_as_percent_of_their_mean_size": 19.4}, "RPBE against r²SCAN+rVV10": {"on_each_member's_sign": {"agree": 2, "disagree": 0, "too_close_to_tell": 1}, "on_each_pair's_order": {"agree": 1, "disagree": 2}, "mean_difference": 0.707, "mean_absolute_difference_as_percent_of_the_mean_size": 90.6, "mean_absolute_difference_in_changes_between_members_as_percent_of_their_mean_size": 112.9}}}]}